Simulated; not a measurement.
{"film": "amorphous In–Ga oxide (In:Ga = 1:1)", "defect": "one H in an oxygen vacancy", "method": "Plane-wave PAW DFT in VASP 6.6.1, with the potentials In_d, Ga_d_GW, Zn, O and H, at 450 eV, in a periodic amorphous cell of about 72 metal atoms, made self-consistent at the one k-point (¼, ¼, ¼). Each run begins with a rough one in PBEsol, which in a charged cell gives a BRMIX warning, as it starts from neutral atoms. Every run is a single point at a structure that r²SCAN relaxed in our DFT code, in a cell that a learned potential had quenched. A defect's structure is a minimum from a search about one site. It needn't be the lowest there, nor its charge the stable one. The cell has one defect for about 100 O, and a uniform background cancels any charge. Its O are matched to the perfect film's by the least movement, which also names any vacant site, and a distance from the defect is from the nearest of that site and its H. r²SCAN and LAK are meta-GGAs, and HSE06 is a screened hybrid. A quadrupole coupling, as NMR sees it, is C_Q = eQV_zz/h, where V_zz is the largest principal value in size of the electric field gradient at the nucleus, with the atoms at rest and no spin. η is that tensor's asymmetry, from 0 to 1, and near 1 the sign of C_Q means little. Q is 2.85783 for ²H, −25.58 for ¹⁷O, 772 for ¹¹⁵In, 107 for ⁷¹Ga and 122 for ⁶⁷Zn, in mb (Pyykkö, Mol. Phys. 116, 1328, 2018), the last good to 8%. The cores are frozen, so their polarisation is left out. The atoms described are any H, any hydroxyl's O, the nearest metal to any H on metal and, where electrons are trapped, the nearby metal or pair of metals whose spheres gain most s electrons in r²SCAN. Beside an H, those must also match the metals that hold the electrons in our DFT code. If that leaves no O or no metal, the most changed one is added, which is that within 4 Å whose 1s level the defect moves most, up or down. In, Ga and Zn count as bonded to O within 2.65, 2.35 and 2.5 Å, and to H within 2.45, 2.2 and 2.25, and H to O within 1.3.", "film's_making": "The film is modelled by 8 cubic, periodic and stoichiometric cells of 180 atoms, with no surface and no hydrogen of their own. A learned potential cooled each from a melt, at 10 K/ps from 1,900 to 700 K, at no pressure. r²SCAN relaxed the cells to zero pressure, though a cube keeps a shear stress of about 1 GPa, and aged them: it put a vacancy (neutral, and +2) or a proton at each O, or a hydride beside each metal atom, relaxed, undid that and relaxed again, and kept any form that was over 0.04 eV lower with no O–O or metal–metal bond. A wider search can still find lower ones. A sputtered or ALD film isn't made so, and its structure may differ.", "known_errors": "Against PySCF's r²SCAN with all electrons in 11 small molecules, the gradients at In, Ga and Zn were on average 10 to 12% too small with the usual potentials, and 2 to 4% with semicore ones, which free the next s and p shells. With either they were about 4% too small at O, and 3% too large at H. In four cells of amorphous InGaZnO₄, semicore potentials raised In's by 10%, Ga's by 9% and Zn's by 4%. No value here is corrected for that. In five defects' cells with the usual potentials, a cutoff of 600 eV or four k-points moved an element's in r²SCAN by under 1% on average. No larger cell was tried, and no second code has repeated a film.", "lab_check": "Against seven measured couplings of Zn, Ga and O in crystalline oxides and hydroxides, r²SCAN's median miss was 20%, which misses our bar of 15%, LAK's 20% and HSE06's 18%. r²SCAN's were 20 to 26% too small at three Ga, 43% at the one Zn, and up to 17% too large at three O. With semicore potentials, which we tried afterwards, its median miss was 18%. We found none at In or H, or in a film.", "series": "Quadrupole couplings: single H atoms in oxygen vacancies in amorphous In–Ga oxide (In:Ga = 1:1)", "cell": {"name": "cell 6, site 76", "atoms_with_no_defect": "In36 Ga36 O108", "side_Å": 13.23, "film's_density_g/cm³": 6.02}, "charge": "+1", "hydrogen_is": "H on metal", "metals_about_the_vacant_site_in_the_perfect_film": "InGa2", "atoms_within_4_Å_of_the_defect_or_described_below,_by_their_numbers_in_this_cell,_xyz_in_Å": "the vacant site: 0.40 0.06 -0.25; H 179: 0.00 0.00 0.00; Ga 40: -0.17 1.15 1.17; In 27: -0.84 -1.31 -1.43; O 96: 0.48 2.39 -0.26; Ga 58: 1.00 1.70 -1.86; O 147: 0.06 0.19 -2.63; O 83: -0.07 -2.53 0.08; O 175: 0.10 -0.35 2.51; Ga 41: 0.61 -2.01 1.80; O 112: -1.94 1.26 1.73; O 148: -2.74 -0.89 -0.70; O 154: 3.50 0.29 -0.19; O 126: -2.12 1.82 -1.72; O 164: 0.88 2.30 2.22; Ga 53: 3.53 -1.45 0.37; O 106: 2.46 1.37 -2.82; O 131: 2.44 -2.23 1.65; Ga 36: -3.42 0.79 -0.97; In 5: -2.09 -0.43 3.02; O 115: 2.99 -2.44 -1.12; In 22: -1.20 3.56 -0.97; O 81: -2.55 -2.24 1.97; O 76: 0.06 3.05 -2.81", "nuclei": [{"nucleus": "²H of atom 179", "is": "an H on metal", "neighbours_(and_how_many_O_each_metal_has)": "Ga at 1.65 Å (4 O), In at 2.12 Å (4 O); nearest O at 2.45 and 2.53 Å", "C_Q_MHz": {"r²SCAN": 0.069, "LAK": 0.072, "HSE06": 0.071}, "η": {"r²SCAN": 0.03, "LAK": 0.04, "HSE06": 0.02}}, {"nucleus": "¹⁷O of atom 96", "is": "the most changed O within 4 Å", "neighbours_(and_how_many_O_each_metal_has)": "Ga at 1.82 Å (4 O), Ga at 2.00 Å (4 O), In at 2.16 Å (6 O), In at 2.31 Å (6 O)", "from_the_defect_Å": 2.33, "in_the_perfect_film": "Ga at 1.90 Å (5 O), Ga at 2.00 Å (5 O), In at 2.08 Å (6 O), In at 2.20 Å (6 O)", "moved_from_there_Å": 0.19, "in_the_perfect_film_in_r²SCAN": {"C_Q_MHz": 1.54, "η": 0.9}, "C_Q_MHz": {"r²SCAN": -3.44, "LAK": -3.37, "HSE06": -3.47}, "η": {"r²SCAN": 0.16, "LAK": 0.17, "HSE06": 0.13}}, {"nucleus": "⁷¹Ga of atom 40", "is": "the nearest metal to an H on metal", "neighbours": "O at 1.86, 1.87, 2.00 and 2.03 Å; H at 1.65 Å; nearest metal In at 3.05 Å", "from_the_defect_Å": 1.65, "in_the_perfect_film": "O at 1.87, 1.88, 1.88, 2.00 and 2.05 Å; nearest metal Ga at 2.94 Å", "moved_from_there_Å": 0.07, "in_the_perfect_film_in_r²SCAN": {"C_Q_MHz": 17.4, "η": 0.58}, "C_Q_MHz": {"r²SCAN": 19.4, "LAK": 19.5, "HSE06": 19.9}, "η": {"r²SCAN": 0.76, "LAK": 0.77, "HSE06": 0.75}}], "other_atoms_within_4_Å": {"columns": "the atom (and its neighbours), its distance from the defect in Å, C_Q in MHz in the perfect film in r²SCAN, the same here in r²SCAN, LAK and HSE06, and η here in r²SCAN", "rows": ["In 27 (4 O and 1 H, was 5 O) 2.12 181 144 141 151 0.69", "Ga 58 (4 O, was 5 O) 2.38 -23.2 -30.9 -30.9 -32.3 0.17", "O 147 (In3Ga) 2.41 -1.94 -2.83 -2.64 -2.98 0.90", "O 83 (InGa2) 2.53 5.94 6.31 5.95 6.52 0.61", "O 175 (In2Ga2) 2.54 2.94 2.89 2.76 3.02 0.40", "Ga 41 (4 O) 2.77 -6.6 -6.7 -6.7 -6.9 0.88", "O 112 (InGa2) 2.89 5.93 6.09 5.67 6.34 0.16", "O 148 (InGa2) 2.96 5.08 5.19 4.79 5.46 0.15", "O 154 (InGa2) 3.11 5.15 4.31 3.95 4.53 0.35", "O 126 (In2Ga) 3.28 3.66 4.33 4.06 4.52 0.61", "O 164 (In2Ga) 3.31 4.47 4.65 4.25 4.92 0.58", "Ga 53 (4 O) 3.53 15.2 14.9 14.9 15.4 0.63", "O 106 (In2Ga) 3.55 4.26 4.30 3.97 4.49 0.52", "O 131 (InGa2) 3.61 5.08 5.08 4.83 5.25 0.33", "Ga 36 (4 O) 3.64 11.2 9.4 9.5 -9.9 1.00", "In 5 (5 O) 3.70 -198 -190 -185 -202 0.98", "O 115 (InGa2) 3.71 4.49 4.38 4.07 4.54 0.44", "In 22 (6 O) 3.88 262 233 230 245 0.13", "O 81 (InGa2) 3.93 5.65 5.63 5.32 5.82 0.35", "O 76 (In3Ga) 3.95 -2.09 -1.63 -1.54 -1.72 0.76"]}, "run_times": ["r²SCAN ground state, with core levels and field gradients, in VASP, 2 runs (180 atoms): 664 to 922 s each on 16 vCPUs (AMD EPYC).", "LAK ground state, with core levels and field gradients, in VASP (180 atoms): 1,099 s on 16 vCPUs (AMD EPYC).", "HSE06 ground state, with core levels and field gradients, in VASP (180 atoms): 2,555 s on 16 vCPUs (Intel Xeon)."]}